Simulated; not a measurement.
{"reaction": "AsMe → As + Me", "what": "Loss of Me from methylarsenic as a radical, in the gas", "ligands": {"Me": "methyl"}, "about": "Each species is calculated as one uncharged molecule in vacuum, in its lowest form found, whatever its form in a real solid, liquid or vapour. Molecules are chosen to fill series, and some have never been made.", "series": ["Loss of Me from MMe as a radical, in the gas", "Loss of X from AsX as a radical, in the gas", "Loss of Me from AsMeₙ as a radical, in the gas"], "method": {"program": "The DFT code, in Gaussian basis sets, with all electrons and scalar relativity (X2C).", "structures": "Shapes, conformers and spins were searched with the learned potential OrbMol-v2. The lowest few of each spin were then relaxed in PBE0-D3(BJ), which also gave the harmonic vibrations. That used x2c-TZVPPall on C and H, and the energies' basis on other atoms.", "energies": "Single points on those structures, each with a search for lower electronic states, in x2c-TZVPPall (quadruple zeta from K on) with added diffuse functions, and with no counterpoise correction. Open shells are unrestricted, and so is a singlet where that lowers it. Each species has the spin that is lowest in ωB97M-V, which is the main method. ωB97M(2) is a double hybrid.", "CCSD(T)": "On restricted Hartree–Fock orbitals, in x2c-TZVPPall, plus MP2's change on going to x2c-QZVPPall with added diffuse functions. Hf to Hg instead have cc-pwCVTZ-PP and cc-pwCVQZ-PP, with core potentials. The valence is correlated, with any shells just under it, and the rest is frozen. It isn't extrapolated to a complete basis.", "thermal_terms": "An ideal gas at 1 bar, of rigid rotors with PBE0-D3(BJ)'s unscaled harmonic vibrations. The entropy of modes under about 100 cm⁻¹ is damped by Grimme's formula. Only one conformer counts, so entropies and free energies of floppy molecules are rough. All the methods share these terms, and the spin–orbit shift.", "charges_and_bond_orders": "Intrinsic charges and spin populations come from the DFT code's own form of intrinsic atomic orbitals, and bond orders are Wiberg–Mayer indices in similar orbitals.", "spin_orbit_coupling": "Only degenerate radicals' first-order lowering is counted, from their PBE0 orbitals, or for a free atom from the DFT code's built-in PBE atom."}, "check_against_measurements": "On 36 measured main-group bond enthalpies (nearly all to H, halogens or alkyls, and none of them to Ga or In), ωB97M-V is off by a mean of 10 kJ/mol (3.1%), and passes the marks that were set beforehand. Its changes between like molecules are 18% off, and 40 of the 40 clear ones have the right sign. The other methods' mean errors are PBE0-D3(BJ) 4.7% on 39, r²SCAN-D4 5.4% on 39, ωB97M(2) 3.3%, CCSD(T) 3.3% on 38. Cases that the two ωB97M functionals were probably fitted to don't count for those.", "check_of_the_search": "Of 139 random reactions that were searched again, with 2.5 times the effort and other random starts, 0 of 263 species and 2 of 32 saddles came out over 4 kJ/mol lower. The largest fall in a barrier was 41 kJ/mol (13%). The reaction enthalpies moved by a mean of 0.1 kJ/mol (0.04%). That leaves out 1 whose repeat hadn't ended.", "products_less_reactants": {"enthalpy_at_298_K_kJ_per_mol": {"ωB97M-V": 237.2, "PBE0-D3(BJ)": 239.3, "r²SCAN-D4": 229.6, "ωB97M(2)": 236.3, "CCSD(T)": 224.1}, "agreement": "The 5 values agree on its sign. They span 15 kJ/mol, or 6% of ωB97M-V's.", "its_parts_kJ_per_mol": {"ωB97M-V electronic energy": 246.4, "spin–orbit shift": 0.0, "PBE0-D3(BJ) zero-point energy": -15.0, "heating to 298 K": 5.8}, "PBE0-D3(BJ)_entropy_at_298_K_J_per_mol_K": 113, "ωB97M-V_Gibbs_energy_at_1_bar_kJ_per_mol": {"298 K": 203, "500 K": 180, "700 K": 156}, "D3(BJ)_dispersion's_part_of_PBE0's_value_kJ_per_mol": 4.0}, "the_broken_bond_in_PBE0-D3(BJ)": {"ligand": "Me", "distances_Å": {"As–C": 1.961}, "bond_order": 1.04, "relaxed_force_constant_N_per_m": 240, "ligand's_intrinsic_charge_e": -0.15, "ligand's_Bader_charge_e": -0.27, "electronic_energy_to_part_the_unrelaxed_fragments_kJ_per_mol": 280, "their_relaxation_afterwards_kJ_per_mol": {"the rest": 0, "the ligand": -32}}, "ceilings_on_the_rate": {"method": "A rough ceiling, as no path was searched: the equilibrium constant, times the rate at which the two products would rejoin if every collision of hard spheres 5 Å across did so, and at most kT/h. A barrier to rejoining, a change of spin or the need to line up makes the real rate lower, perhaps by powers of ten. It's the forward rate alone, in the high-pressure limit, so a small molecule at a reactor's pressure can be far slower, and a surface far faster. The rates aren't checked against measurements, and an error of 10 kJ/mol changes one 8-fold at 300 °C. The methods share their entropies, whose error can be tenfold too, and isn't in the spread.", "200 °C": {"log10_of_the_rate_per_s": {"ωB97M-V": -10.2, "PBE0-D3(BJ)": -10.4, "r²SCAN-D4": -9.3, "ωB97M(2)": -10.1, "CCSD(T)": -8.7}, "spread_across_methods_in_powers_of_ten": 1.7, "in_ωB97M-V": {"set_by": "the products' parting", "ΔH_kJ_per_mol": 239, "log10_of_the_prefactor_of_exp(−ΔH/RT)_per_s": 16.2}}, "300 °C": {"log10_of_the_rate_per_s": {"ωB97M-V": -5.6, "PBE0-D3(BJ)": -5.8, "r²SCAN-D4": -4.9, "ωB97M(2)": -5.5, "CCSD(T)": -4.4}, "spread_across_methods_in_powers_of_ten": 1.4, "in_ωB97M-V": {"set_by": "the products' parting", "ΔH_kJ_per_mol": 240, "log10_of_the_prefactor_of_exp(−ΔH/RT)_per_s": 16.2}}, "400 °C": {"log10_of_the_rate_per_s": {"ωB97M-V": -2.4, "PBE0-D3(BJ)": -2.6, "r²SCAN-D4": -1.8, "ωB97M(2)": -2.3, "CCSD(T)": -1.4}, "spread_across_methods_in_powers_of_ten": 1.2, "in_ωB97M-V": {"set_by": "the products' parting", "ΔH_kJ_per_mol": 240, "log10_of_the_prefactor_of_exp(−ΔH/RT)_per_s": 16.2}}}, "species": [{"species": "AsMe", "name": "methylarsenic", "formula": "CH3As", "spin": "triplet", "⟨S²⟩_in_ωB97M-V": 2.004, "spins_tried": ["singlet", "triplet"], "starts_relaxed": {"by the learned potential": 34, "by DFT, until clearly higher": 6}, "in_PBE0-D3(BJ)": {"bonds_to_the_centre": [{"ligand": "Me", "count": 1, "distances_Å": {"As–C": 1.961}, "bond_order": 1.04, "relaxed_force_constant_N_per_m": 240, "ligand's_intrinsic_charge_e": -0.15}], "centre's_charge_e": {"intrinsic": 0.15, "Bader": 0.28}, "centre's_intrinsic_spin_population": 1.99, "dipole_moment_D": 1.08, "highest_filled_level_eV": -6.33, "orbital_gap_eV": 4.0, "zero_point_energy_kJ_per_mol": 93.2, "entropy_at_298_K_J_per_mol_K": 256, "strongest_harmonic_infrared_bands_[cm⁻¹,km/mol]": [[587, 19], [762, 5], [1441, 16], [3045, 6], [3138, 5]], "atoms_Å": "As 0.000 0.000 0.000; C -0.612 0.388 -1.822; H -1.683 0.593 -1.820; H -0.416 -0.466 -2.472; H -0.086 1.259 -2.215"}}, {"species": "As", "name": "arsenic atom", "formula": "As", "spin": "quartet", "⟨S²⟩_in_ωB97M-V": 3.751, "spins_tried": ["doublet", "quartet"], "electronic_energies_of_other_low_spins_over_this_one_kJ_per_mol": {"broken-symmetry doublet (a mixture of spins, with ⟨S²⟩ = 1.76 in ωB97M-V)": {"ωB97M-V": 64.2, "PBE0-D3(BJ)": 66.3, "r²SCAN-D4": 58.6, "ωB97M(2)": 74.6}}, "in_PBE0-D3(BJ)": {"centre's_intrinsic_spin_population": 3.0, "dipole_moment_D": 0.0, "highest_filled_level_eV": -7.09, "orbital_gap_eV": 4.52, "zero_point_energy_kJ_per_mol": 0.0, "entropy_at_298_K_J_per_mol_K": 174, "atoms_Å": "As 0.000 0.000 0.000"}}, {"species": "Me", "name": "methyl radical", "formula": "CH3", "smiles": "[CH3]", "spin": "doublet", "⟨S²⟩_in_ωB97M-V": 0.753}], "run_times": ["search over shapes, conformers and spins, with the learned potential OrbMol-v2, 2 runs (4 to 5 atoms): 14 to 21 s each on 4 vCPUs (AMD EPYC).", "PBE0-D3(BJ) relaxations and vibrations, in the DFT code, 3 runs (1 to 5 atoms): 14 to 97 s each on 4 vCPUs (AMD EPYC, Intel Xeon).", "single points in four functionals, with PBE0's charges and bond orders, in the DFT code, 4 runs (1 to 5 atoms): 11 to 31 s each on 4 vCPUs (AMD EPYC).", "CCSD(T) in a triple-zeta basis, and MP2 in a quadruple-zeta one, in the DFT code, 3 runs (1 to 5 atoms): 4 to 18 s each on 4 vCPUs (AMD EPYC).", "PBE0-D3(BJ) single points of the two unrelaxed fragments, in the DFT code (1 atoms): 6 s on 4 vCPUs (AMD EPYC)."]}